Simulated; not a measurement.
{"formula": "Zn2TiO4", "space_group": "Fd-3m", "property": "Seebeck coefficient against doping and temperature", "of": {"carriers": "electrons"}, "method": {"name": "Boltzmann equation at a constant relaxation time, on r²SCAN's bands with spin–orbit coupling", "program": "The DFT code and BoltzTraP2 26.3.1", "known_error": "In our only tests with gaps over 1 eV in r²SCAN, on three oxides and TiCoSb, whose gaps reach 2.2 eV, it fell short of all 14 measured coefficients, typically by a third."}, "notes": ["BoltzTraP2 interpolated the bands from 75 k-points that symmetry leaves distinct, and misses further points near the edges by about 2 meV.", "Each mass is that of one parabolic band with as many electrons and the same conductivity or Seebeck coefficient.", "While one sign of carrier conducts, the coefficient depends on how the relaxation time changes with energy, and not on its length. The second set of values has scattering in proportion to the density of states, which in doped crystals missed measurements by more, nearly always falling short, and sometimes had the wrong sign.", "Doping only moves the Fermi level in the static crystal's bands, which is crude at 10²¹ per cm³. Phonon drag and polarons are left out, and whether the crystal can be so doped or so heated isn't calculated.", "The remaining notes are on the crystal's structure and ground state.", "In a wide-gap oxide of Ti, V, Nb, Ta, Mo or W, the gap in r²SCAN is typically 0 to 15% below the measured edge of absorption, by our tests."], "caution": "Some of these results are doubtful; see the notes after them.", "structure": {"origin_choice": 2, "cell": {"a": 8.436}, "sites": [["Zn", "16c", 0, 0, 0], ["Ti", "8b", 0.375, 0.375, 0.375], ["O", "32e", 0.2491, 0.2491, 0.2491]], "relaxed_in": "r²SCAN", "starting_structure": "a calculated one from the Open Quantum Materials Database"}, "values": {"net_doping_per_cm3": [1e+18, 1e+19, 1e+20, 1e+21], "seebeck_coefficient_microvolt_per_K": {"300 K": [-830, -632, -434, -238], "600 K": [-876, -678, -479, -280], "900 K": [-895, -697, -498, -299]}, "seebeck_coefficient_with_scattering_by_density_of_states_microvolt_per_K": {"300 K": [-808, -610, -412, -225], "600 K": [-872, -673, -475, -277], "900 K": [-898, -699, -501, -302]}, "conductivity_over_relaxation_time_1e18_per_ohm_m_s": {"300 K": [0.006, 0.06, 0.59, 5.8], "600 K": [0.005, 0.05, 0.5, 4.9], "900 K": [0.0042, 0.042, 0.42, 4.1]}, "fermi_level_above_the_conduction_band_bottom_eV": {"300 K": [-0.19, -0.13, -0.07, -0.01], "600 K": [-0.43, -0.31, -0.19, -0.07], "900 K": [-0.68, -0.5, -0.33, -0.14]}, "conductivity_mass_in_electron_masses": {"300 K": [4.7, 4.7, 4.7, 4.9], "600 K": [5.6, 5.6, 5.6, 5.7], "900 K": [6.7, 6.7, 6.7, 6.8]}, "seebeck_mass_in_electron_masses": {"300 K": [14, 14, 14, 13], "600 K": [9.7, 9.7, 9.6, 9.3], "900 K": [7.5, 7.5, 7.5, 7.2]}, "highest_power_factor_over_relaxation_time_1e10_W_per_m_K2_s": {"300 K": 33, "600 K": 38, "900 K": 37}, "doping_at_that_power_factor_per_cm3": {"300 K": 1e+21, "600 K": 1e+21, "900 K": 1e+21}, "seebeck_coefficient_at_that_power_factor_microvolt_per_K": {"300 K": -238, "600 K": -280, "900 K": -299}, "gap_of_these_bands_eV": 3.81}, "ground_state": {"method": "r²SCAN", "program": "dft", "energy_above_hull_meV_per_atom": 52, "magnetic_order": "none"}, "notes_on_the_results": {"notes": ["The bands have a gap of 3.81 eV, against a gap of 3.82 eV without spin–orbit coupling.", "Within 0.3 eV of their bottom, the conduction bands have minima at a point near k = (1, 0.26, 0.24) (12 valleys), at W (one valley, 0.05 eV higher) and at Γ (one valley, 0.19 eV higher). Here k is in the reciprocal axes of the conventional cell. Valleys with a barrier of under 15 meV between them count as one.", "The highest power factor is sought among the dopings of 10¹⁷ to 10²¹ per cm³ that give the coefficient the carriers' own sign, and leave the Fermi level within 0.5 eV of the gap. At 300, 600 and 900 K it is still rising at one of those limits.", "The remaining notes are on the crystal's structure and ground state.", "Another structure of this formula, a measured one (COD 1544334) in space group P4_322, lies 39 meV per atom below the crystal."]}, "run_times": {"this_property": ["r²SCAN+SOC single point with band energies, 2 runs (14 atoms, 4×4×4 k-mesh): 9 s (bands at 20 k-points) and 27 s (bands at 95 k-points) on 16 vCPUs (Intel Xeon).", "BoltzTraP2, band interpolation and Boltzmann transport (14 atoms, 15 bands, 75 irreducible k-points): 7 s on 4 vCPUs (AMD EPYC).", "BoltzTraP2, band interpolation and search for valleys (14 atoms, 15 bands, 75 irreducible k-points): 3 s on 4 vCPUs (AMD EPYC).", "Together these used 10 vCPU-minutes."]}}